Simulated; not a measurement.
{"formula": "Sr7Ir4O15", "space_group": "P2_1", "property": "band gap", "method": {"name": "HSE06, without phonons or spin–orbit coupling, but for the values that name the coupling", "program": "dft", "known_error": "We have no test on such crystals, and in our tests on nine compounds of Pd, Pt or Ir without moments, none an oxide, fluoride or chloride, HSE06 missed the measured gap by 0.3 eV on average, either way."}, "notes": ["In our tests on eight semiconductors of Ru or Ir, HSE06's gaps were 0.3 eV wider than measured on average, and r²SCAN's were the nearer in six.", "HSE06's band edges were sought on its k-mesh, at points where the ground state's bands lie at or near their edges, and where its own levels pointed to a narrower gap. So a place that symmetry doesn't fix is usually taken from those bands, and is only rough.", "The change that spin–orbit coupling makes to the gap is from HSE06 made self-consistent with it.", "Coordinates of k are in the reciprocal axes of the conventional cell."], "caution": "The crystal's structure or ground state is in some doubt; see the notes after the results.", "structure": {"cell": {"a": 6.927, "b": 9.835, "c": 10.62, "beta": 91.98}, "sites": [["Sr", "2a", 0.0011, 0, 0.2476], ["Sr", "2a", 0.147, 0.649, 0.05], ["Sr", "2a", 0.1469, 0.8576, 0.5569], ["Sr", "2a", 0.3329, 0.9951, 0.9373], ["Sr", "2a", 0.3403, 0.5148, 0.4443], ["Sr", "2a", 0.4908, 0.816, 0.2811], ["Sr", "2a", 0.4935, 0.695, 0.7826], ["Ir", "2a", 0.0867, 0.3374, 0.1697], ["Ir", "2a", 0.089, 0.1662, 0.674], ["Ir", "2a", 0.2664, 0.181, 0.477], ["Ir", "2a", 0.2749, 0.3311, 0.9777], ["O", "2a", 0.0118, 0.8927, 0.0116], ["O", "2a", 0.0145, 0.6059, 0.5043], ["O", "2a", 0.0447, 0.0039, 0.7771], ["O", "2a", 0.1513, 0.7441, 0.7849], ["O", "2a", 0.1567, 0.7482, 0.2802], ["O", "2a", 0.1758, 0.343, 0.5911], ["O", "2a", 0.1984, 0.3113, 0.3404], ["O", "2a", 0.1923, 0.1627, 0.0909], ["O", "2a", 0.2321, 0.2114, 0.8336], ["O", "2a", 0.3462, 0.0286, 0.3678], ["O", "2a", 0.3417, 0.4402, 0.1381], ["O", "2a", 0.3465, 0.072, 0.6335], ["O", "2a", 0.347, 0.4849, 0.8697], ["O", "2a", 0.4539, 0.7649, 0.029], ["O", "2a", 0.4657, 0.7546, 0.5337]], "relaxed_in": "r²SCAN", "starting_structure": "a guess, made by putting other elements into another crystal's structure, and relaxing or resizing it with learned potentials"}, "values": {"band_gap_eV": 1.35, "gap_type": "indirect", "valence_top_at": "near k = (0.5, 0.42, 0)", "conduction_bottom_at": "zone-boundary point k = (0.5, 0, 0)", "least_direct_gap_eV": 1.42, "least_direct_gap_at": "near k = (0.48, 0.12, 0.01)", "band_gap_with_spin_orbit_eV": 1.31, "gap_type_with_spin_orbit": "direct, or nearly so", "least_direct_gap_with_spin_orbit_eV": 1.31}, "ground_state": {"method": "r²SCAN", "program": "dft", "energy_above_hull_meV_per_atom": 0, "band_gap_eV": 0.36, "band_gap_with_spin_orbit_eV": 0.41, "magnetic_order": "none"}, "notes_on_the_results": {"notes": ["At their nearest, the two edges' k-points lie 0.27 Å⁻¹ apart.", "The coupling changes the ground state's gap, and its direct gaps on average, by so little that the bands are taken not to be inverted by it.", "The remaining notes are on the crystal's structure and ground state.", "The ground state's band edges weren't searched for again with spin–orbit coupling, so its gap with that may be too wide."]}, "run_times": {"this_property": ["HSE06 single point with band energies, 2 runs (52 atoms): 2.1 min (18 k-points, bands at 8 k-points) and 3.3 min (16 k-points, bands at 6 k-points) on 32 vCPUs (AMD EPYC).", "HSE06 single point with band energies (52 atoms, 6 k-points, bands at 8 k-points): 2.6 min on 16 vCPUs (AMD EPYC).", "HSE06+SOC single point with band energies (52 atoms, 18 k-points, bands at 4 k-points): 36 min on 16 vCPUs (AMD EPYC).", "Together these used 13 vCPU-hours."]}}